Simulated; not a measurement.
{"material": "P6₃/mmc Mg(0001) on P4/mmm MnPt(101)", "family": "joints between two conductors", "design": {"substrate": "MnPt", "film": "Mg", "fit": 1}, "method": "One abrupt interface between two stoichiometric slabs in vacuum, at 0 K, with the film strained to the substrate. Indices are on the axes of each space group's standard setting. Each crystal was relaxed beforehand in r²SCAN+rVV10 in VASP. The learned potential PET-MAD ranked its faces and endings, and with D3 chose the arrangement, and but for magnetic metals and some other magnets set the film's thinning and inner displacements and each slab's far face, which DFT holds as they are. r²SCAN+rVV10 in our DFT code (PAW, 480 eV, dipole correction) relaxed up to 6 Å on each side of the interface, and the same atoms of each slab alone, for up to three pairs of endings. The values are those of the pair with the highest work of separation less the cost of its two cuts, which is the potential's less what the bare slabs gain in DFT.", "check_against_measurements": {"summary": "The works were compared with published values for 30 pairs. The 6 pairs of solid elements, whose values rest on estimated surface energies, were 0.27 J/m² off (root mean square), but the 24 of a metal on a carbide, nitride or boride, mostly measured as liquid drops and then raised by 28% (the median by which the solid metals' calculated surface energies exceed their liquids' measured surface tensions), were 1.3 J/m² too high on average, and their differences hardly beat predicting none (1.15 against 1.26 J/m²). The work functions of 41 faces, nearly all of elements, were 0.31 eV off, and 0.11 eV too low on average. Works between other compounds, and the distance, are unchecked. About a fifth of the library was added after this comparison: most of its magnets, ordered alloys and semimetals, every crystal of over 24 atoms, and those with Pr, Nd or a noble gas.", "properties": {"work of separation": {"bar": "missed, with an error in a change of 1.18 J/m², against a bar of 0.45 and 1.44 for predicting no change", "least_change_taken_as_resolved": "1.45 J/m²"}, "contact potential": {"bar": "missed, with an error in a change of 0.41 eV, against a bar of 0.30 and 0.82 for predicting no change", "least_change_taken_as_resolved": "0.45 eV"}}}, "warnings": ["r²SCAN often makes a magnetic metal's moments too large, as it may MnPt's.", "Nothing tests how far the two crystals would react in time, or whether this interface could be grown. Other faces, endings or oxygen contents can give very different values."], "substrate": {"formula": "MnPt", "space_group": "P4/mmm", "lattice_lengths_A": [2.826, 2.826, 3.649], "face": "(101)", "cells_in_the_ending": 1, "outer_planes_before_relaxing": "Mn₂Pt₂, Mn₂Pt₂ at 2.2 Å", "on_the_relaxed_bare_face": "each element's outermost atom lies at a depth of 0.0 Å for Mn and 0.1 Å for Pt", "bare_work_function_eV": 5.01}, "film": {"formula": "Mg", "space_group": "P6_3/mmc", "lattice_lengths_A": [3.142, 3.142, 5.236], "face": "(0001)", "cells_in_the_ending": 1, "outer_planes_before_relaxing": "Mg, Mg at 2.6 Å", "note": "The lattice lengths are the unstrained crystal's, and the bare levels the strained film's.", "bare_work_function_eV": 3.89}, "fit": "3 cells of Mg(0001) on 1 of MnPt(101), with [01-10] along [1-1-1], in 26.1 Å² and 39 atoms; the film is strained by +3.9% and −2.1% in the plane and −0.4% along its normal", "values": {"work_of_separation_J_per_m2": 2.45, "shortest_distance_across_A": 2.57, "contact_potential_eV": -1.12}, "standard_errors": {}, "definitions": {"work_of_separation_J_per_m2": "The energy to part the interface into two relaxed slabs, with the film still strained.", "shortest_distance_across_A": "The shortest distance between an atom of the substrate and one of the film.", "contact_potential_eV": "The film's work function less the substrate's, on the bare faces that join."}, "search": ["the learned potential PET-MAD, with D3's dispersion, relaxed 32 placings, and has a work of separation of 2.89 J/m² for this one", "MnPt ends, before relaxing and in one cell of its face, in Mn₂Pt₂, Mn₂Pt₂ at 2.2 Å", "Mg ends, before relaxing and in one cell of its face, in Mg, Mg at 2.6 Å", "MnPt's (101) is (111) on the fcc-like axes that are often used for it", "the potential has no spin, and was given V in place of Mn", "in the search, magnetic MnPt kept its bulk's structure throughout"], "other_endings": [], "bonding": "shortest distance across 2.57 Å (Mg–Pt, the film's atom first); contacts within 1.17 times their covalent radii and 0.7 Å of both atoms' shortest: Mg–Pt 11.5 per nm² at 2.57–3.22 Å, Mg–Mn 23.0 per nm² at 2.83–3.22 Å", "magnetism": ["bulk MnPt is antiferromagnetic, with 4.0 µB on Mn, which came lowest from 6 collinear starts in VASP's r²SCAN before it was relaxed, by 72 meV for each magnetic atom; longer and non-collinear orders weren't tried, and the real crystal's may differ", "in our DFT code's spheres, which differ from VASP's, its magnetic atoms nearest the interface have 4.0 µB on Mn, against 4.2 µB on Mn at the bare face; inside the slab they have 4.0 µB on Mn", "MnPt's cells are counted as magnetic ones, and its slab's moments needn't cancel", "with spins started as in the bulk, the joined cell has 0.0 µB, and its parts 0.0"], "moments_of_the_structures_atoms_bohr_magnetons": [4.18, -0.0, -4.18, -0.0, 4.05, -0.0, -4.05, -0.0, 4.03, -0.0, -4.03, -0.0, 4.01, -0.0, -4.01, -0.0, 3.98, -0.0, -3.99, -0.0, 4.0, 0.0, -4.01, 0.0, 0.0, 0.0, -0.0, 0.02, -0.0, -0.0, 0.0, -0.0, -0.01, -0.0, -0.0, -0.01, 0.0, -0.01, -0.0], "structure": {"cell_A": [[5.411, 0.0, 0.0], [2.46, 4.82, 0.0], [0.0, 0.0, 38.4]], "symbols": "Mn Pt Mn Pt Mn Pt Mn Pt Mn Pt Mn Pt Mn Pt Mn Pt Mn Pt Mn Pt Mn Pt Mn Pt Mg Mg Mg Mg Mg Mg Mg Mg Mg Mg Mg Mg Mg Mg Mg", "substrate_atoms": 24, "positions_from_the_learned_potential_A": [[4.43, 2.71, 7.25], [3.2, 0.3, 7.25], [0.49, 0.3, 7.25], [1.72, 2.71, 7.25], [1.97, 1.21, 9.49], [3.2, 3.62, 9.49], [5.91, 3.62, 9.49], [4.68, 1.21, 9.49], [7.38, 4.52, 11.72], [6.15, 2.11, 11.72], [3.45, 2.11, 11.72], [4.68, 4.52, 11.72], [4.92, 3.01, 13.96], [3.69, 0.6, 13.96], [0.98, 0.6, 13.96], [2.22, 3.01, 13.96], [2.46, 1.51, 16.19], [3.69, 3.92, 16.19], [6.4, 3.92, 16.19], [5.17, 1.51, 16.19], [0.0, 0.0, 18.43], [6.64, 2.41, 18.43], [3.94, 2.41, 18.43], [2.71, 0.0, 18.43], [4.69, 1.29, 31.15], [2.68, 4.56, 28.54], [4.69, 1.29, 25.96], [2.68, 4.57, 23.41], [4.7, 1.25, 20.88], [4.52, 4.5, 31.15], [5.47, 2.95, 28.54], [4.52, 4.5, 25.96], [5.47, 2.98, 23.39], [4.47, 4.45, 20.85], [1.9, 2.9, 31.15], [2.85, 1.34, 28.54], [1.9, 2.9, 25.96], [2.83, 1.36, 23.39], [1.97, 2.91, 20.83]], "relaxed_positions_A": [[4.43, 2.71, 7.25], [3.2, 0.3, 7.25], [0.49, 0.3, 7.25], [1.72, 2.71, 7.25], [1.97, 1.21, 9.49], [3.2, 3.62, 9.49], [5.91, 3.62, 9.49], [4.68, 1.21, 9.49], [7.38, 4.52, 11.72], [6.15, 2.11, 11.72], [3.45, 2.11, 11.72], [4.68, 4.52, 11.72], [4.92, 3.01, 13.95], [3.68, 0.59, 13.96], [0.98, 0.61, 13.95], [2.21, 3.01, 13.96], [2.43, 1.52, 16.21], [3.69, 3.92, 16.18], [6.39, 3.89, 16.21], [5.13, 1.48, 16.18], [0.06, -0.03, 18.42], [6.59, 2.38, 18.44], [3.93, 2.48, 18.4], [2.81, 0.06, 18.42], [4.72, 1.29, 31.2], [2.72, 4.55, 28.6], [4.72, 1.29, 26.02], [2.72, 4.56, 23.42], [4.73, 1.27, 20.84], [4.56, 4.5, 31.2], [5.5, 2.95, 28.6], [4.56, 4.5, 26.02], [5.5, 2.94, 23.43], [4.52, 4.49, 20.85], [1.93, 2.9, 31.2], [2.88, 1.34, 28.6], [1.93, 2.89, 26.02], [2.89, 1.34, 23.43], [1.96, 2.93, 20.84]], "largest_force_eV_per_A": 0.046}, "run_times": ["structure search with the learned potential PET-MAD and D3 (39 atoms): 64 s on 16 vCPUs (Intel Xeon).", "r²SCAN+rVV10 relaxation of a slab in our DFT code, 3 runs (15 to 39 atoms): 20 to 198 s each on 16 vCPUs (AMD EPYC, Intel Xeon).", "r²SCAN+rVV10 single point of a slab in our DFT code, 3 runs (15 to 39 atoms): 17 to 292 s each on 16 vCPUs (AMD EPYC, Intel Xeon)."]}